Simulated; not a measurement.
{"formula": "Cr3Si", "space_group": "Pm-3n", "property": "vacancy", "of": {"defect": "Si vacancy", "charge": 0}, "method": {"name": "r²SCAN supercell, relaxed in a fixed cell", "program": "dft", "known_error": "In 25 pure metals the vacancy's energy was 0.3 eV from the measured one on average and up to 1.1 eV off; no alloy or metallic compound was checked, and of magnetic compounds only two oxides, whose O vacancies were 0.3 and 0.9 eV too high."}, "notes": ["It is in an antiferromagnetic supercell of 72 atoms that repeats every 10.1 Å.", "In the compound the chemical potential of Si is at most its element's, and wherever it is lower, the vacancy costs less by as much.", "The remaining notes are on the crystal's structure and ground state.", "r²SCAN can give a metal moments that are too large, or that the real one lacks, and can choose the wrong order."], "caution": "The crystal's structure or ground state is in some doubt; see the notes after the results.", "values": {"formation_energy_with_its_atom_put_in_its_element_eV": 4.12, "the_same_with_no_atom_moved_eV": 4.24, "element_as": "Si (space group Fd-3m)", "change_of_net_moment_muB": 0.0}, "structure": {"cell": {"a": 4.509}, "sites": [["Cr", "6c", 0.25, 0, 0.5], ["Si", "2a", 0, 0, 0]], "relaxed_in": "r²SCAN", "starting_structure": "a measured one from the Crystallography Open Database"}, "ground_state": {"method": "r²SCAN", "program": "dft", "energy_above_hull_meV_per_atom": 0, "magnetic_order": "antiferromagnetic"}, "notes_on_the_results": {"notes": ["Relaxing moves the nearest atoms: 12 Cr by 0.04 Å inwards on average.", "A learned potential (PET-OMat) gave DFT its first guess, and found no other low minimum by pushing the atoms around this vacancy.", "The remaining notes are on the crystal's structure and ground state.", "Learned potentials relaxed some other structures of this formula and put them higher, and DFT didn't calculate them, so one may still be lower.", "In its magnetic order, a distortion strains the crystal by up to 0.4%, which is averaged out in the structure that is given."]}, "run_times": {"this_property": ["The learned potential PET-OMat, relaxations of a supercell with a vacancy (71 atoms, 1 defect position): 36 s on 16 vCPUs (AMD EPYC).", "r²SCAN relaxation in a fixed cell, 2 runs (3×3×3 k-mesh, spin-polarised, 4 steps): 16 min (71 atoms) and 18 min (72 atoms) on 16 vCPUs (AMD EPYC).", "r²SCAN single point, 4 runs (spin-polarised): from 31 s (8 atoms, 243 k-points) to 50 min (71 atoms, 162 k-points) on 16 vCPUs (AMD EPYC), summing to 58 min.", "Together these used 25 vCPU-hours.", "Its runs, timed or not, include those on the perfect crystal, but not any shared ones behind its element's energy."]}}